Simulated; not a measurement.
{"formula": "SrCaSn2Br8", "space_group": "P2/m", "property": "refractive index and optical absorption", "method": {"name": "r²SCAN+rVV10 by independent particles, moved to HSE06's gap, without excitons, local fields, phonons or spin–orbit coupling", "program": "dft", "known_error": "In our tests on 54 crystals with direct gaps over 1.2 eV, it missed the refractive index measured below the gap by 3% on average, while Abbe numbers were about a quarter too high, and absorption near the edge was often only half the measured."}, "notes": ["The onsets share the error of HSE06's gap. In our tests on 31 oxides and halides of Zn, Cd, Ga, In, Ge, Sn or Sb, HSE06's gap was nearly always narrower than the measured one, by 0.55 eV on average.", "Coordinates of k are in the reciprocal axes of the conventional cell.", "The remaining notes are on the crystal's structure and ground state.", "The gap of a halide in r²SCAN+rVV10 is typically 25 to 35% too narrow, by our tests."], "caution": "Some of these results are doubtful; see the notes after them.", "values": {"refractive_index_at_long_wavelengths": 2.03, "electronic_permittivity": 4.14, "refractive_index_at_589_nm": 2.13, "refractive_index_at_589_nm_by_polarisation": {"at 43° from a": 2.1, "at 44° from c": 2.14, "along b": 2.15}, "birefringence_at_long_wavelengths": 0.052, "birefringence_at_589_nm": 0.057, "abbe_number": 15, "onset_of_direct_absorption_at_1_per_μm_eV": 3.71, "onset_above_band_gap_eV": 0.46, "onset_of_direct_absorption_at_10_per_μm_eV": 4.04, "direct_absorption_at_589_nm_per_μm": 0, "efficiency_of_an_ideal_solar_cell_0.5_μm_thick_by_direct_absorption_percent": 0.5}, "structure": {"cell": {"a": 6.672, "b": 8.855, "c": 7.015, "beta": 90.31}, "sites": [["Sr", "1a", 0, 0, 0], ["Ca", "1b", 0, 0.5, 0], ["Sn", "2l", 0.5, 0.2553, 0.5], ["Br", "2m", 0.2522, 0, 0.6421], ["Br", "2n", 0.2423, 0.5, 0.656], ["Br", "4o", 0.2497, 0.2611, 0.1482]], "relaxed_in": "r²SCAN+rVV10", "starting_structure": "a calculated one from the Alexandria database"}, "ground_state": {"method": "r²SCAN+rVV10", "program": "dft", "energy_above_hull_meV_per_atom": 51, "magnetic_order": "none"}, "notes_on_the_results": {"notes": ["Every transition is moved up by 0.49 eV, which makes the least direct gap 3.25 eV, as in HSE06. That is also its band gap.", "The transition across r²SCAN+rVV10's least direct gap, at the zone-boundary point k = (0.5, 0, 0), is forbidden or nearly so: its Kane energy 2|p|²/m is under 0.01 eV. The first transition at that point whose mean Kane energy is 1 eV or more lies 0.96 eV higher.", "Direct absorption that is under 1 per μm, but can still matter in a thick piece, begins at the least direct gap of 3.25 eV.", "Some polarisation reaches 1 per μm at 3.65 eV, and at 4.06 eV all of them do, a spread of 0.41 eV. The first polarisation lies at 15° from c and the last along b, 90° apart.", "Up to 10 eV, the mean ε₂, smoothed by 0.1 eV, has peaks of 5.5 at 4.6 eV and 6.4 at 6.4 eV.", "Spin–orbit coupling, which is left out, narrows the least direct gap by 0.08 eV, and may move the onsets by as much."]}, "run_times": {"this_property": ["HSE06 single point with band energies (12 atoms, 24 k-points, bands at 4 k-points): 16 s on 16 vCPUs (Intel Xeon).", "r²SCAN+rVV10 single point with independent-particle optics (12 atoms, 48 k-points, 24-point k-mesh for the optics, 133 bands, k·p interpolation between the k-points): 2.6 min on 4 vCPUs (Intel Xeon).", "r²SCAN+rVV10 single point with independent-particle optics (12 atoms, 48 k-points, 1 k-point for the optics, 39 empty bands): 52 s on 4 vCPUs (Intel Xeon).", "Together these used 18 vCPU-minutes."]}}